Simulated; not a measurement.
{"formula": "LaNi3GaB", "space_group": "P6/mmm", "property": "plasma frequency and Fermi velocity", "method": {"name": "r²SCAN", "program": "The DFT code and BoltzTraP2 26.3.1", "known_error": "In our tests on 28 metals, its plasma frequencies missed the measured ones by 13% in the median and were mostly too high, most of all in the magnets Fe and FeSn, at 1.7 and 2.6 times the measured."}, "notes": ["BoltzTraP2 interpolated the bands from 671 irreducible k-points. The sums over the Fermi surface are at 300 K, without spin–orbit coupling. The plasma frequency is Drude's, unscreened. All electrons are taken to have one mean free path λ, which isn't calculated. Correlations that make electrons heavier are left out."], "structure": {"cell": {"a": 5.357, "c": 6.594}, "sites": [["La", "1a", 0, 0, 0], ["La", "1b", 0, 0, 0.5], ["Ni", "6i", 0.5, 0, 0.2989], ["Ga", "2c", "1/3", "2/3", 0], ["B", "2d", "1/3", "2/3", 0.5]], "relaxed_in": "r²SCAN", "starting_structure": "a calculated one, made by putting other elements into a structure from the Materials Project or the Crystallography Open Database and relaxing it with the learned potential PET-OMat"}, "values": {"plasma_frequency_eV": 4.05, "rms_fermi_velocity_1e5_m_per_s": 3.85, "resistivity_times_mean_free_path_1e-16_ohm_m2": 12.3, "lowest_plasma_frequency_eV": 3.08, "highest_plasma_frequency_eV": 4.46, "resistivity_times_mean_free_path_along_best_axis_1e-16_ohm_m2": 10.1, "resistivity_times_mean_free_path_along_worst_axis_1e-16_ohm_m2": 21.8}, "ground_state": {"method": "r²SCAN", "program": "dft", "energy_above_hull_meV_per_atom": 11, "magnetic_order": "none"}, "notes_on_the_results": {"notes": ["The plasma frequency is 4.46 eV in the ab plane and 3.08 along c, with a root mean square of 4.05. On their own k-mesh, these sums have 0.58 states per eV and atom at the Fermi level.", "The resistivity times λ is 10.1 × 10⁻¹⁶ Ω m² in the ab plane and 21.8 along c, with a harmonic mean of 12.3."]}, "run_times": {"this_property": ["r²SCAN single point with band energies (12 atoms, 384 k-points, bands at 48 k-points): 21 s on 4 vCPUs (AMD EPYC).", "r²SCAN single point with band energies, 6 runs (12 atoms, 384 k-points): from 9 s (bands at 114 k-points) to 23 s (bands at 320 k-points) on 16 vCPUs, summing to 1.7 min.", "BoltzTraP2, band interpolation and Boltzmann transport, 4 runs (12 atoms): from 7 s (8 bands, 48 irreducible k-points) to 11 s (9 bands, 671 irreducible k-points) on 4 vCPUs (AMD EPYC), summing to 33 s.", "Together these used 31 vCPU-minutes."]}}